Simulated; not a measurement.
{"formula": "MnAu7", "space_group": "I4/mmm", "property": "Mössbauer parameters", "of": {"nucleus": "197Au"}, "method": {"name": "r²SCAN", "program": "dft", "known_error": "Those of linear gold(I) were 11 to 38% too small, and those of square-planar gold(III) up to 1.9 mm/s off, most of all where the measured one is near zero. These runs use the DFT code's usual PAW data, as the ground state did."}, "notes": ["The hyperfine field rests on the calculated magnetic order, leaves out its orbital and dipolar parts, which can be as large, and isn't given as a value. It has hardly been tested at this nucleus, and may be several times off.", "Spin–orbit coupling is left out, which can move the gradients at and beside Au. In our tests it moved some heavy elements' by next to nothing, and Bi's in Bi₂Se₃ by over half.", "The gradients are those of the magnetic state, whose order, uneven filling of the orbitals or slight distortion can give a site a gradient or an asymmetry that the structure's symmetry forbids.", "The remaining notes are on the crystal's structure and ground state.", "r²SCAN can give a metal moments that are too large, or that the real one lacks, and can choose the wrong order."], "caution": "The crystal's structure or ground state is in some doubt; see the notes after the results.", "values": {"sites": {"Au1": {"isomer_shift_mm_per_s": null, "quadrupole_splitting_mm_per_s": -0.79, "Vzz_1e21_V_per_m2": -7.47, "asymmetry": 0, "Vzz_axis": "along c", "contact_hyperfine_field_T": null}, "Au2": {"isomer_shift_mm_per_s": null, "quadrupole_splitting_mm_per_s": 0.15, "Vzz_1e21_V_per_m2": 1.38, "asymmetry": 0, "Vzz_axis": "along c", "contact_hyperfine_field_T": null}, "Au3": {"isomer_shift_mm_per_s": null, "quadrupole_splitting_mm_per_s": -0.47, "Vzz_1e21_V_per_m2": -4.09, "asymmetry": 0.7, "Vzz_axis": "at right angles to c", "contact_hyperfine_field_T": null}}}, "structure": {"cell": {"a": 4.104, "c": 16.403}, "sites": [["Mn", "2a", 0, 0, 0], ["Au", "2b", 0, 0, 0.5], ["Au", "4e", 0, 0, 0.2519], ["Au", "8g", 0, 0.5, 0.1215]], "relaxed_in": "r²SCAN", "starting_structure": "a calculated one from the Alexandria database"}, "ground_state": {"method": "r²SCAN", "program": "dft", "energy_above_hull_meV_per_atom": 7, "magnetic_order": "ferromagnetic", "kind_of_order_is_decided_in_this_method": false}, "notes_on_the_results": {"notes": ["The parameters are for atoms at rest. Velocities are for the γ ray of 77.3 keV. The splitting has the sign of eQVzz, for the ground level's tabulated quadrupole moment Q of +547 mb (Stone, IAEA, INDC(NDS)-0833, 2021). A site's number counts its element's sites in the structure's order.", "At Au1 the isomer shift comes out as +0.65 mm/s.", "At Au1 the calculation gives a contact hyperfine field of −68.7 T, counted as positive along the crystal's net spin moment.", "At Au2 the isomer shift comes out as −0.65 mm/s.", "At Au2 the calculation gives a contact hyperfine field of −27.1 T, counted as positive along the crystal's net spin moment.", "At Au3 the isomer shift comes out as +0.18 mm/s.", "At Au3 the calculation gives a contact hyperfine field of −61.1 T, counted as positive along the crystal's net spin moment.", "By Löwdin's projections in the DFT code, Au1's d orbitals hold 9.74 electrons, and dxy + dx²−y² − (dxz + dyz)/2 − dz² is 0.00, with z along the axis of Vzz; Au2's d orbitals hold 9.79 electrons, and dxy + dx²−y² − (dxz + dyz)/2 − dz² is 0.00, with z along the axis of Vzz; Au3's d orbitals hold 9.76 electrons, and dxy + dx²−y² − (dxz + dyz)/2 − dz² is 0.00, with z along the axis of Vzz. These counts move charge from anions to cations, so they compare only between sites with like neighbours, and to about 0.03 electron. A positive imbalance makes Vzz more positive, but uneven p orbitals, which aren't counted, often outweigh it.", "The isomer shift is against a source in Pt, from the density at the nucleus by a straight line that is fitted to the measured shifts of 12 sites. It misses those by nearly a fifth of their range, so the shift isn't given as a value.", "The remaining notes are on the crystal's structure and ground state.", "The magnetic order is undecided, since the lowest states are too close to rank with confidence."]}, "run_times": {"this_property": ["r²SCAN single point with electric field gradients, 3 runs (8 atoms, 3,087 k-points, spin-polarised): 57 to 91 s each on 16 vCPUs (Intel Xeon), summing to 3.8 min.", "r²SCAN search for the lowest filling of the orbitals with electric field gradients (8 atoms, 3,087 k-points, spin-polarised): 46 s on 16 vCPUs (Intel Xeon).", "r²SCAN single point with electric field gradients on a coarser k-mesh as a check, 3 runs (8 atoms, 1,600 k-points, spin-polarised): 1.7 to 2.9 min each on 4 vCPUs (Intel Xeon), summing to 6.6 min.", "r²SCAN search for the lowest filling of the orbitals with electric field gradients on a coarser k-mesh as a check (8 atoms, 1,600 k-points, spin-polarised): 2.9 min on 4 vCPUs (Intel Xeon).", "r²SCAN single point (8 atoms, 800 k-points, spin-polarised): 99 s on 4 vCPUs (AMD EPYC).", "Together these used 2.0 vCPU-hours."]}}